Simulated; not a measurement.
{"formula": "NbN", "space_group": "Fm-3m", "property": "relaxed structure and ground state", "method": {"name": "vdW-DF2", "program": "VASP 6.6.1", "in_general": "The crystal is relaxed with density functional theory in VASP, a plane-wave PAW code, using vdW-DF2, a nonlocal van der Waals functional, with spin. DFT starts from a learned potential's guess (PET-MAD or PET-OMat) where that lies near the starting structure, and from the starting structure too where the guess goes far. A few collinear magnetic orders are tried wherever a moment survives, and the relaxation keeps the starting symmetry unless such an order lowers it. All this is at 0 K, for perfectly ordered crystals, without zero-point energy, spin–orbit coupling or a Hubbard U. VASP gives the energies, forces and stresses, and our own optimiser moves the atoms and the cell, with the stress corrected for the finite cutoff."}, "values": {"volume_Å3_per_atom": 11.55, "density_g_per_cm3": 7.69, "formation_energy_eV_per_atom": -0.871, "band_gap_eV": 0.0, "magnetic_order": "none"}, "structure": {"cell": {"a": 4.52}, "sites": [["Nb", "4a", 0, 0, 0], ["N", "4b", 0.5, 0.5, 0.5]], "relaxed_in": "vdW-DF2", "starting_structure": "a measured one from the Crystallography Open Database", "before_relaxation": {"space_group": "Fm-3m", "cell": {"a": 4.382}, "sites": [["Nb", "4a", 0, 0, 0], ["N", "4b", 0.5, 0.5, 0.5]]}}, "measured": ["Measured at an unlisted temperature: a = 4.382 Å (Yen et al., Journal of Applied Physics 38, 2268, 1967; COD 1539407). The relaxed volume is 9.8% larger."], "notes_on_the_results": {"notes": ["Relaxed NbN: space group Fm-3m, 2 atoms in the primitive cell, 11.55 Å³ per atom, 7.69 g/cm³", "Neighbours: Nb has 6 N at 2.26 Å and 12 Nb at 3.20 Å [NbN₆ octahedron]. N has 6 Nb at 2.26 Å.", "Formation energy: −0.871 eV per atom, from bcc Nb (space group Im-3m) and N₂ molecules.", "Magnetism: no moments. No lower state came from starting with parallel spins.", "Band gap (vdW-DF2): none, so it is a metal. The density of states at the Fermi level, averaged over about 0.1 eV, is 0.52 per eV per atom."]}, "run_times": {"this_calculation": ["VASP, vdW-DF2 single point, 3 runs (2 atoms, light settings): from 12 s (12×12×12 k-mesh) to 17 s (12×12×12 k-mesh, spin-polarised) on 16 vCPUs, summing to 43 s.", "The learned potential PET-OMat, finite-difference Hessian to precondition DFT's relaxation, 2 runs (2 atoms): 10 s each on 4 vCPUs (AMD EPYC).", "VASP, vdW-DF2 relaxation, 2 runs (2 atoms, 3 steps): 35 s (2,000 k-points) and 58 s (17×17×17 k-mesh) on 16 vCPUs (AMD EPYC).", "VASP, vdW-DF2 single point with band energies (2 atoms, 12×12×12 k-mesh, bands at 177 k-points): 30 s on 16 vCPUs (AMD EPYC).", "Together these used 46 vCPU-minutes."]}}